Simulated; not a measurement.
{"material": "Ni₃Sb on CdSe(000-1)", "family": "metallic compounds on III–V and II–VI semiconductors", "design": {"semiconductor": "CdSe", "face": "(000-1)", "contact": "Ni3Sb"}, "name": "Ni₃Sb on CdSe(000-1)", "semiconductor": "CdSe", "semiconductor_face": "(000-1)", "contact": "Ni3Sb", "contact_structure": "relaxed from COD 1537947", "contact_space_group": "Pmmn", "spin": "none, so any magnetic order is left out", "terminating_element": null, "segregated_element": null, "method": "Periodic cells of alternating semiconductor and contact, each with two interfaces and its own orientation of the contact, which takes the strain. The learned potential PET-MAD chose each cell's endings and arrangement. Our DFT code then relaxed all but the semiconductor's middle in r²SCAN (PAW, 480 eV). A barrier joins r²SCAN's Fermi level to the bulk's HSE06 band edges through the electrostatic potential in that middle, with spin–orbit coupling in the valence edge. It is the named face's, and the interface energy is the mean of that face's and the opposite one's. The interface energy is against the bulk semiconductor and the strained contact, whose strain energy is the learned potential's, at the chemical potentials given, which are in the middle of any range that is left free, and against the pure element for any added atoms. That with no reservoir has each cell at the potentials that favour it least, of those that the two crystals allow. A relaxation has settled once its forces are under 0.12 eV/Å and the next step promises under 0.03 eV, or once they are under 0.35 eV/Å and two steps have gained under 0.03 eV.", "check_against_measurements": {"summary": "This method failed its comparison with measurements on such contacts. Against 47 published barriers of cleanly laid contacts on III–V crystals, nearly all pure metals and two on an antimony-covered face, it was 0.30 eV off (root mean square), and 0.19 eV too low on average. The difference between two contacts on one crystal was 0.22 eV off, which is worse than the 0.17 eV of predicting none, though the difference between two semiconductors under one metal did beat that. These compounds, the ordered alloys and interface energies are unchecked. So these values are this method's, and aren't known to be a real contact's.", "properties": {}}, "notes": ["with one cell, the barrier is that of the arrangement found, and another search could give a different one", "on this polar face the barrier is rough, as the potential's slope in the semiconductor's middle is followed in a straight line to the face", "every interface is clean and at 0 K; the search lets the outer 3 to 4 Å of each crystal mix, which for a reactive metal can take up most or all of the contact, as that may be only 11 Å thick", "the search is short and can miss the lowest arrangement, and the barriers have no image lowering or band bending", "the k-mesh is shifted to leave out the zone's centre, so states at a band's very edge aren't sampled; a negative barrier means that the Fermi level lies in the band, and its size is rough", "VASP supplied the band edges' small steps from the k-mesh to the true extrema, and the spin–orbit shift", "the search could add or remove outer atoms, so the element that meets the contact needn't be the one that usually ends this face", "the comparison with measurements above has no II–VI crystal; in a separate one, electron barriers on ZnS, ZnTe and CdTe were nearly 0.4 eV too low"], "caution": "Some of these results are doubtful; see the notes after them.", "electron_barrier_eV": 0.24, "hole_barrier_eV": 1.18, "hse06_band_gap_eV": 1.41, "interface_energy_J_per_m2": 0.31, "interface_energy_with_no_reservoir_J_per_m2": 0.74, "values_are": "means over the cells", "cells_without_a_result": 0, "barrier_standard_error_eV": 0.14, "barrier_standard_error_is": "from the 0.14 eV by which such a contact's cells usually scatter", "chemical_potentials_against_the_elements_eV": {"Cd": -0.76, "Se": -0.76, "Ni": -0.07, "Sb": -0.2}, "cells": [{"contact_face": "(101)", "contact_strains_percent": [-5.5, -6.9], "area_angstrom2": 114.5, "formula": "Cd49Ni95Sb32Se57", "electron_barrier_eV": 0.24, "hole_barrier_eV": 1.18, "interface_energy_J_per_m2": 0.31, "rough_electron_barrier_at_the_opposite_face_eV": -0.38, "k_mesh": [4, 4, 1], "largest_force_eV_per_angstrom": 0.045, "relaxation_settled": true, "thickest_mixed_layer_angstrom": 0.0, "contact_atoms": 127, "contact_atoms_over_3.6_angstrom_from_the_semiconductors": 91, "structure_from_the_learned_potential": {"lattice_angstrom": [[8.692, 7.528, 0.0], [-10.865, 3.764, 0.0], [-7.805, -0.479, 41.036]], "species": ["Sb", "Sb", "Sb", "Sb", "Ni", "Ni", "Ni", "Ni", "Ni", "Ni", "Sb", "Ni", "Sb", "Ni", "Sb", "Sb", "Ni", "Ni", "Ni", "Ni", "Ni", "Ni", "Ni", "Ni", "Ni", "Ni", "Ni", "Ni", "Ni", "Ni", "Ni", "Ni", "Se", "Se", "Se", "Se", "Se", "Se", "Se", "Se", "Cd", "Cd", "Cd", "Cd", "Cd", "Cd", "Cd", "Se", "Se", "Se", "Se", "Se", "Se", "Se", "Cd", "Cd", "Cd", "Cd", "Cd", "Cd", "Cd", "Se", "Se", "Se", "Se", "Se", "Se", "Se", "Cd", "Cd", "Cd", "Cd", "Cd", "Cd", "Cd", "Se", "Se", "Se", "Se", "Se", "Se", "Se", "Cd", "Cd", "Cd", "Cd", "Cd", "Cd", "Cd", "Se", "Se", "Se", "Se", "Se", "Se", "Se", "Cd", "Cd", "Cd", "Cd", "Cd", "Cd", "Cd", "Se", "Se", "Se", "Se", "Se", "Se", "Se", "Cd", "Cd", "Cd", "Cd", "Cd", "Cd", "Cd", "Se", "Se", "Se", "Se", "Se", "Se", "Se", "Cd", "Cd", "Cd", "Cd", "Cd", "Cd", "Cd", "Se", "Se", "Se", "Se", "Se", "Se", "Se", "Ni", "Ni", "Ni", "Ni", "Ni", "Ni", "Sb", "Sb", "Sb", "Sb", "Sb", "Sb", "Sb", "Sb", "Ni", "Ni", "Ni", "Ni", "Ni", "Ni", "Ni", "Ni", "Ni", "Ni", "Ni", "Ni", "Ni", "Ni", "Ni", "Ni", "Ni", "Sb", "Sb", "Sb", "Sb", "Ni", "Ni", "Ni", "Ni", "Ni", "Ni", "Ni", "Ni", "Sb", "Sb", "Sb", "Sb", "Ni", "Ni", "Ni", "Ni", "Ni", "Ni", "Ni", "Ni", "Ni", "Ni", "Ni", "Ni", "Ni", "Ni", "Ni", "Ni", "Sb", "Sb", "Sb", "Sb", "Ni", "Ni", "Ni", "Ni", "Ni", "Ni", "Ni", "Ni", "Sb", "Sb", "Sb", "Sb", "Ni", "Ni", "Ni", "Ni", "Ni", "Ni", "Ni", "Ni", "Ni", "Ni", "Ni", "Ni", "Ni", "Ni", "Ni", "Ni"], "cartesian_positions_angstrom": [[1.436, 1.557, -15.086], [2.523, 9.099, -15.067], [-1.854, 5.312, -15.017], [5.741, 5.307, -14.992], [-7.788, 3.456, -15.01], [-0.21, 3.432, -14.984], [4.132, 7.205, -14.968], [-3.5, 7.181, -14.937], [-3.994, 3.452, -14.97], [3.595, 3.446, -14.942], [-5.624, 5.339, -14.999], [7.937, 7.191, -14.945], [-2.381, 1.548, -15.006], [0.312, 7.185, -14.915], [1.948, 5.314, -14.944], [-1.312, 9.069, -14.937], [1.635, 3.383, -13.249], [-5.878, 3.448, -13.267], [-4.274, 1.568, -13.252], [6.052, 7.206, -13.234], [-7.553, 5.316, -13.246], [-1.617, 7.157, -13.208], [-3.236, 9.056, -13.209], [0.006, 5.271, -13.193], [-0.448, 1.57, -13.262], [0.659, 9.119, -13.253], [-9.648, 3.49, -13.261], [-2.105, 3.429, -13.262], [2.256, 7.238, -13.24], [-5.412, 7.183, -13.199], [3.851, 5.312, -13.195], [-3.756, 5.296, -13.193], [0.321, 7.221, -11.911], [8.008, 7.207, -11.908], [3.495, 3.428, -11.841], [-3.966, 3.402, -11.833], [4.157, 7.225, -11.881], [-7.729, 3.446, -11.856], [-3.529, 7.19, -11.831], [-0.259, 3.393, -11.81], [2.231, 3.754, -9.323], [-2.185, 3.743, -9.446], [-6.609, 3.766, -9.305], [-2.237, 11.263, -9.272], [0.063, 7.466, -9.216], [-4.263, 7.47, -9.195], [4.355, 7.501, -9.198], [-8.774, 5.026, -8.452], [4.414, 4.983, -8.432], [-4.378, 4.951, -8.46], [-2.099, 8.764, -8.43], [-2.194, 1.282, -8.451], [0.008, 4.952, -8.461], [2.194, 8.793, -8.439], [-8.692, 5.018, -5.757], [4.346, 5.018, -5.757], [-4.346, 5.018, -5.757], [-2.173, 8.782, -5.757], [-2.173, 1.255, -5.757], [0.0, 5.018, -5.757], [2.173, 8.782, -5.757], [-6.519, 3.764, -4.877], [-4.346, 7.528, -4.877], [-2.173, 3.764, -4.877], [0.0, 7.528, -4.877], [0.0, 0.0, -4.877], [2.173, 3.764, -4.877], [4.346, 7.528, -4.877], [-6.519, 3.764, -2.212], [-4.346, 7.528, -2.212], [-2.173, 3.764, -2.212], [0.0, 7.528, -2.212], [0.0, 0.0, -2.212], [2.173, 3.764, -2.212], [4.346, 7.528, -2.212], [-8.692, 5.018, -1.332], [4.346, 5.018, -1.332], [-4.346, 5.018, -1.332], [-2.173, 8.782, -1.332], [-2.173, 1.255, -1.332], [0.0, 5.018, -1.332], [2.173, 8.782, -1.332], [-8.692, 5.018, 1.332], [4.346, 5.018, 1.332], [-4.346, 5.018, 1.332], [-2.173, 8.782, 1.332], [-2.173, 1.255, 1.332], [0.0, 5.018, 1.332], [2.173, 8.782, 1.332], [-6.519, 3.764, 2.212], [-4.346, 7.528, 2.212], [-2.173, 3.764, 2.212], [0.0, 7.528, 2.212], [0.0, 0.0, 2.212], [2.173, 3.764, 2.212], [4.346, 7.528, 2.212], [-6.519, 3.764, 4.877], [-4.346, 7.528, 4.877], [-2.173, 3.764, 4.877], [0.0, 7.528, 4.877], [0.0, 0.0, 4.877], [2.173, 3.764, 4.877], [4.346, 7.528, 4.877], [-8.692, 5.018, 5.757], [4.346, 5.018, 5.757], [-4.346, 5.018, 5.757], [-2.173, 8.782, 5.757], [-2.173, 1.255, 5.757], [0.0, 5.018, 5.757], [2.173, 8.782, 5.757], [-8.711, 5.035, 8.421], [4.366, 4.996, 8.412], [-4.339, 5.0, 8.422], [-2.176, 8.804, 8.4], [-2.18, 1.294, 8.416], [-0.001, 4.964, 8.426], [2.198, 8.802, 8.4], [0.017, 7.518, 9.174], [-4.31, 7.52, 9.293], [4.353, 7.516, 9.269], [8.663, 7.533, 9.305], [-6.548, 3.767, 9.298], [2.202, 3.775, 9.354], [-2.186, 3.775, 9.4], [0.148, 7.45, 11.781], [-4.144, 7.508, 11.943], [4.378, 7.522, 11.904], [8.544, 7.472, 11.957], [-6.765, 3.732, 11.949], [2.242, 3.835, 12.033], [-2.256, 3.835, 12.102], [-4.621, 5.034, 12.849], [0.017, 5.049, 12.891], [-1.922, 8.728, 12.874], [-8.92, 5.059, 12.852], [-2.253, 1.286, 12.948], [2.214, 8.757, 12.863], [4.607, 5.03, 12.914], [-5.334, 5.158, 15.148], [-1.48, 8.64, 15.252], [-2.552, 1.128, 15.31], [1.651, 1.448, 15.194], [5.461, 4.867, 15.251], [2.176, 8.598, 15.243], [7.575, 6.623, 15.521], [-4.303, 2.907, 15.532], [-7.291, 6.796, 15.509], [0.21, 6.739, 15.481], [-3.51, 6.828, 15.578], [-0.382, 2.888, 15.751], [-8.158, 2.965, 15.625], [3.976, 6.861, 15.589], [-2.002, 4.82, 15.91], [2.059, 6.794, 17.236], [-1.385, 10.38, 17.255], [-0.844, 0.936, 17.29], [3.725, 4.901, 17.229], [-5.476, 6.752, 17.261], [0.36, 8.606, 17.282], [-2.458, 2.814, 17.316], [-4.028, 4.762, 17.307], [1.68, 3.075, 17.226], [-6.15, 2.936, 17.226], [-7.598, 4.921, 17.214], [-3.417, 8.618, 17.321], [5.805, 6.726, 17.33], [4.206, 8.626, 17.337], [0.041, 4.982, 17.252], [-1.624, 6.871, 17.296], [-2.006, 4.856, 18.894], [2.283, 8.621, 19.037], [5.556, 4.826, 19.053], [1.231, 1.097, 18.859], [-3.632, 6.716, 19.018], [-8.029, 2.998, 18.975], [3.906, 6.716, 19.063], [-0.369, 2.992, 18.86], [0.186, 6.773, 19.089], [-4.262, 2.932, 19.101], [7.702, 6.7, 19.119], [3.462, 3.004, 19.026], [-1.493, 8.628, 19.135], [-5.847, 4.836, 19.07], [-2.619, 1.047, 19.162], [1.838, 4.898, 19.032], [-1.805, 6.679, 20.779], [-6.16, 2.936, 20.812], [5.767, 6.664, 20.853], [1.478, 2.946, 20.701], [-0.154, 4.821, 20.715], [4.141, 8.556, 20.847], [-3.45, 8.556, 20.834], [-7.783, 4.828, 20.748], [-2.22, 3.041, 20.723], [2.051, 6.744, 20.839], [-5.545, 6.729, 20.806], [-1.15, 10.575, 20.77], [-3.88, 4.881, 20.752], [0.443, 8.654, 20.828], [3.673, 4.85, 20.833], [-0.578, 1.166, 20.728], [-4.172, 2.99, 22.471], [0.1, 6.699, 22.508], [3.363, 2.934, 22.509], [7.776, 6.762, 22.465], [-5.84, 4.841, 22.509], [-1.496, 8.615, 22.505], [1.72, 4.809, 22.52], [-2.536, 1.12, 22.47], [-2.034, 4.846, 22.54], [2.301, 8.602, 22.599], [5.534, 4.815, 22.598], [1.247, 1.108, 22.537], [-3.684, 6.708, 22.595], [-7.999, 2.981, 22.596], [3.916, 6.706, 22.637], [-0.38, 2.988, 22.548], [-3.972, 4.818, 24.309], [0.371, 8.569, 24.28], [3.597, 4.778, 24.317], [-0.679, 1.083, 24.27], [-2.31, 2.966, 24.281], [1.966, 6.66, 24.302], [-5.628, 6.678, 24.314], [-1.238, 10.477, 24.279], [4.281, 8.669, 24.262], [-0.143, 4.842, 24.329], [-7.72, 4.865, 24.317], [-3.359, 8.646, 24.264], [-6.05, 3.008, 24.286], [-1.764, 6.722, 24.302], [1.498, 2.97, 24.326], [5.908, 6.776, 24.258]]}, "structure_relaxed_in_r2scan": {"lattice_angstrom": [[8.692, 7.528, 0.0], [-10.865, 3.764, 0.0], [-7.824, -0.497, 41.035]], "species": ["Sb", "Sb", "Sb", "Sb", "Ni", "Ni", "Ni", "Ni", "Ni", "Ni", "Sb", "Ni", "Sb", "Ni", "Sb", "Sb", "Ni", "Ni", "Ni", "Ni", "Ni", "Ni", "Ni", "Ni", "Ni", "Ni", "Ni", "Ni", "Ni", "Ni", "Ni", "Ni", "Se", "Se", "Se", "Se", "Se", "Se", "Se", "Se", "Cd", "Cd", "Cd", "Cd", "Cd", "Cd", "Cd", "Se", "Se", "Se", "Se", "Se", "Se", "Se", "Cd", "Cd", "Cd", "Cd", "Cd", "Cd", "Cd", "Se", "Se", "Se", "Se", "Se", "Se", "Se", "Cd", "Cd", "Cd", "Cd", "Cd", "Cd", "Cd", "Se", "Se", "Se", "Se", "Se", "Se", "Se", "Cd", "Cd", "Cd", "Cd", "Cd", "Cd", "Cd", "Se", "Se", "Se", "Se", "Se", "Se", "Se", "Cd", "Cd", "Cd", "Cd", "Cd", "Cd", "Cd", "Se", "Se", "Se", "Se", "Se", "Se", "Se", "Cd", "Cd", "Cd", "Cd", "Cd", "Cd", "Cd", "Se", "Se", "Se", "Se", "Se", "Se", "Se", "Cd", "Cd", "Cd", "Cd", "Cd", "Cd", "Cd", "Se", "Se", "Se", "Se", "Se", "Se", "Se", "Ni", "Ni", "Ni", "Ni", "Ni", "Ni", "Sb", "Sb", "Sb", "Sb", "Sb", "Sb", "Sb", "Sb", "Ni", "Ni", "Ni", "Ni", "Ni", "Ni", "Ni", "Ni", "Ni", "Ni", "Ni", "Ni", "Ni", "Ni", "Ni", "Ni", "Ni", "Sb", "Sb", "Sb", "Sb", "Ni", "Ni", "Ni", "Ni", "Ni", "Ni", "Ni", "Ni", "Sb", "Sb", "Sb", "Sb", "Ni", "Ni", "Ni", "Ni", "Ni", "Ni", "Ni", "Ni", "Ni", "Ni", "Ni", "Ni", "Ni", "Ni", "Ni", "Ni", "Sb", "Sb", "Sb", "Sb", "Ni", "Ni", "Ni", "Ni", "Ni", "Ni", "Ni", "Ni", "Sb", "Sb", "Sb", "Sb", "Ni", "Ni", "Ni", "Ni", "Ni", "Ni", "Ni", "Ni", "Ni", "Ni", "Ni", "Ni", "Ni", "Ni", "Ni", "Ni"], "cartesian_positions_angstrom": [[1.456, 1.564, -15.122], [2.541, 9.12, -15.118], [-1.863, 5.3, -14.993], [5.74, 5.314, -14.978], [-7.768, 3.473, -15.015], [-0.211, 3.42, -14.96], [4.139, 7.219, -14.935], [-3.507, 7.175, -14.882], [-3.991, 3.457, -14.946], [3.601, 3.449, -14.913], [-5.612, 5.352, -14.988], [7.925, 7.182, -14.895], [-2.383, 1.55, -14.98], [0.294, 7.167, -14.869], [1.945, 5.31, -14.929], [-1.339, 9.046, -14.908], [1.634, 3.376, -13.226], [-5.88, 3.445, -13.251], [-4.281, 1.569, -13.223], [6.051, 7.209, -13.185], [-7.551, 5.315, -13.225], [-1.63, 7.144, -13.156], [-3.256, 9.049, -13.155], [-0.007, 5.256, -13.159], [-0.426, 1.572, -13.238], [0.682, 9.13, -13.26], [-9.635, 3.496, -13.258], [-2.109, 3.423, -13.21], [2.268, 7.261, -13.229], [-5.413, 7.191, -13.157], [3.841, 5.311, -13.166], [-3.766, 5.287, -13.148], [0.332, 7.224, -11.932], [8.02, 7.208, -11.911], [3.5, 3.42, -11.834], [-3.992, 3.396, -11.814], [4.149, 7.219, -11.875], [-7.738, 3.442, -11.862], [-3.534, 7.178, -11.805], [-0.243, 3.384, -11.792], [2.193, 3.743, -9.354], [-2.18, 3.732, -9.483], [-6.572, 3.762, -9.328], [-2.214, 11.268, -9.267], [0.054, 7.474, -9.236], [-4.294, 7.481, -9.186], [4.359, 7.505, -9.19], [-8.746, 5.018, -8.439], [4.384, 4.98, -8.416], [-4.362, 4.951, -8.442], [-2.108, 8.763, -8.417], [-2.185, 1.28, -8.435], [-0.002, 4.959, -8.445], [2.19, 8.793, -8.425], [-8.692, 5.018, -5.757], [4.346, 5.018, -5.757], [-4.346, 5.018, -5.757], [-2.173, 8.782, -5.757], [-2.173, 1.255, -5.757], [0.0, 5.018, -5.757], [2.173, 8.782, -5.757], [-6.519, 3.764, -4.877], [-4.346, 7.528, -4.877], [-2.173, 3.764, -4.877], [0.0, 7.528, -4.877], [0.0, 0.0, -4.877], [2.173, 3.764, -4.877], [4.346, 7.528, -4.877], [-6.519, 3.764, -2.212], [-4.346, 7.528, -2.212], [-2.173, 3.764, -2.212], [0.0, 7.528, -2.212], [0.0, 0.0, -2.212], [2.173, 3.764, -2.212], [4.346, 7.528, -2.212], [-8.692, 5.018, -1.332], [4.346, 5.018, -1.332], [-4.346, 5.018, -1.332], [-2.173, 8.782, -1.332], [-2.173, 1.255, -1.332], [0.0, 5.018, -1.332], [2.173, 8.782, -1.332], [-8.692, 5.018, 1.332], [4.346, 5.018, 1.332], [-4.346, 5.018, 1.332], [-2.173, 8.782, 1.332], [-2.173, 1.255, 1.332], [0.0, 5.018, 1.332], [2.173, 8.782, 1.332], [-6.519, 3.764, 2.212], [-4.346, 7.528, 2.212], [-2.173, 3.764, 2.212], [0.0, 7.528, 2.212], [0.0, 0.0, 2.212], [2.173, 3.764, 2.212], [4.346, 7.528, 2.212], [-6.519, 3.764, 4.877], [-4.346, 7.528, 4.877], [-2.173, 3.764, 4.877], [0.0, 7.528, 4.877], [0.0, 0.0, 4.877], [2.173, 3.764, 4.877], [4.346, 7.528, 4.877], [-8.692, 5.018, 5.757], [4.346, 5.018, 5.757], [-4.346, 5.018, 5.757], [-2.173, 8.782, 5.757], [-2.173, 1.255, 5.757], [0.0, 5.018, 5.757], [2.173, 8.782, 5.757], [-8.712, 5.042, 8.43], [4.371, 5.017, 8.418], [-4.337, 5.005, 8.429], [-2.16, 8.822, 8.405], [-2.181, 1.293, 8.421], [0.002, 4.977, 8.435], [2.202, 8.805, 8.406], [0.021, 7.53, 9.169], [-4.303, 7.533, 9.25], [4.354, 7.531, 9.274], [8.666, 7.545, 9.3], [-6.543, 3.773, 9.27], [2.211, 3.785, 9.311], [-2.183, 3.774, 9.358], [0.15, 7.445, 11.788], [-4.131, 7.551, 11.898], [4.386, 7.557, 11.926], [8.56, 7.489, 11.969], [-6.716, 3.744, 11.932], [2.273, 3.869, 11.999], [-2.218, 3.847, 12.067], [-4.552, 5.06, 12.757], [0.04, 5.034, 12.813], [-1.92, 8.746, 12.851], [-8.872, 5.082, 12.77], [-2.233, 1.314, 12.944], [2.205, 8.784, 12.855], [4.612, 5.045, 12.858], [-5.147, 5.258, 15.043], [-1.478, 8.672, 15.236], [-2.541, 1.192, 15.312], [1.78, 1.571, 15.085], [5.483, 4.87, 15.222], [2.164, 8.69, 15.234], [7.496, 6.593, 15.545], [-4.372, 2.916, 15.561], [-7.188, 6.81, 15.52], [0.267, 6.789, 15.501], [-3.407, 6.849, 15.644], [-0.361, 2.844, 15.888], [-8.252, 3.027, 15.714], [3.992, 6.897, 15.591], [-2.015, 4.774, 16.079], [2.108, 6.832, 17.259], [-1.5, 10.271, 17.308], [-0.964, 0.848, 17.366], [3.766, 4.936, 17.232], [-5.422, 6.767, 17.262], [0.385, 8.63, 17.322], [-2.549, 2.732, 17.375], [-4.119, 4.703, 17.344], [1.767, 3.121, 17.21], [-6.21, 2.879, 17.265], [-7.554, 4.96, 17.229], [-3.448, 8.607, 17.394], [5.76, 6.694, 17.391], [4.178, 8.603, 17.388], [0.115, 5.037, 17.247], [-1.548, 6.944, 17.317], [-1.994, 4.858, 18.806], [2.273, 8.612, 19.077], [5.533, 4.797, 19.09], [1.218, 1.085, 18.754], [-3.618, 6.698, 19.057], [-8.051, 3.006, 19.013], [3.898, 6.703, 19.155], [-0.34, 2.998, 18.792], [0.201, 6.782, 19.125], [-4.286, 2.911, 19.189], [7.662, 6.668, 19.232], [3.51, 3.026, 19.048], [-1.502, 8.613, 19.212], [-5.878, 4.804, 19.102], [-2.681, 1.0, 19.258], [1.862, 4.904, 19.023], [-1.818, 6.642, 20.788], [-6.202, 2.906, 20.87], [5.713, 6.608, 20.936], [1.481, 2.936, 20.658], [-0.155, 4.811, 20.684], [4.081, 8.514, 20.932], [-3.498, 8.504, 20.873], [-7.808, 4.825, 20.744], [-2.162, 3.084, 20.653], [2.039, 6.721, 20.888], [-5.549, 6.708, 20.841], [-1.123, 10.608, 20.771], [-3.865, 4.89, 20.74], [0.456, 8.669, 20.851], [3.645, 4.824, 20.882], [-0.521, 1.218, 20.661], [-4.145, 3.008, 22.452], [0.077, 6.675, 22.523], [3.331, 2.902, 22.541], [7.796, 6.783, 22.432], [-5.852, 4.826, 22.49], [-1.504, 8.602, 22.461], [1.675, 4.763, 22.503], [-2.494, 1.157, 22.386], [-2.045, 4.829, 22.508], [2.264, 8.568, 22.66], [5.501, 4.779, 22.64], [1.242, 1.107, 22.515], [-3.698, 6.689, 22.652], [-8.019, 2.965, 22.649], [3.878, 6.672, 22.733], [-0.384, 2.981, 22.545], [-3.989, 4.798, 24.332], [0.323, 8.528, 24.314], [3.534, 4.72, 24.356], [-0.68, 1.082, 24.278], [-2.305, 2.964, 24.292], [1.897, 6.6, 24.337], [-5.669, 6.641, 24.344], [-1.265, 10.46, 24.292], [4.323, 8.704, 24.24], [-0.18, 4.812, 24.352], [-7.745, 4.84, 24.346], [-3.335, 8.673, 24.254], [-6.033, 3.012, 24.284], [-1.773, 6.715, 24.319], [1.458, 2.933, 24.356], [5.952, 6.818, 24.223]]}}], "notes_on_the_results": {"notes": ["in cell 1 the two interfaces together are rich in the semiconductor's anions, as the search could choose among a face's endings and add atoms; a real contact with fewer to draw on could have another barrier", "the search could add or remove atoms at the chemical potentials given, as if from a reservoir, and the interface energy includes what that gained; had the two crystals been their only source, with pure elements left over, the same cells would give 0.74 J/m², or less if those elements reacted in turn", "the calculated gap is 0.2 to 0.4 eV narrower than the measured one"]}, "run_times": ["structure search with the learned potential PET-MAD (233 atoms): 1,196 s on 16 vCPUs (Intel Xeon).", "r²SCAN relaxation in our DFT code (233 atoms): 922 s on 60 vCPUs (Intel Xeon).", "r²SCAN single point in our DFT code (233 atoms): 1,951 s on 60 vCPUs (AMD EPYC)."]}